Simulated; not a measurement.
{"formula": "Nb14WSb", "space_group": "Cmmm", "property": "optical response and colour of a metal", "method": {"name": "r²SCAN", "program": "dft", "known_error": "In our tests on 21 metals, its reflectance near 633 nm missed the measured one by 4 percentage points in the median, but by 19 to 28 in copper, TiN and AuAl₂, and in an earlier test by 38 in VN."}, "notes": ["The spectrum is that of independent particles, without local fields or spin–orbit coupling. The free electrons' damping isn't calculated, but taken as 0.1 eV. The transitions between bands are smeared by 0.1 eV, and their lifetimes, which would smooth peaks and dips, are left out.", "A reflectance is a flat surface's at normal incidence, and the colour is that of its mirror reflection in daylight. They and ε are means over polarisations. The film is free-standing and has that mean ε, and the sunlight is AM1.5G. The sphere is far smaller than the wavelength, and a value for a range is a mean over photon energy.", "The lowest plasmon is taken as the first energy at which ε₁ rises through zero with an ε₂ under 2, or under 5 if that zero is sharp. The strongest peak of energy loss can lie far higher. Over 8 eV ε₁ often grazes zero, so the plasmon can be many eV wide, and another zero could have counted. Its energy hasn't been tested against measurement."], "values": {"unscreened_plasma_energy_of_free_electrons_eV": 4.79, "least_unscreened_plasma_energy_over_polarisations_eV": 3.66, "polarisation_of_plasmon_and_onset": "along a", "lowest_plasmon_eV": 21.35, "interband_onset_eV": null, "reflectance_percent": {"450 nm": 54, "550 nm": 57, "633 nm": 61, "650 nm": 62}, "permittivity_at_633_nm": {"ε1": -6.0, "ε2": 23}, "interband_ε2": {"0.5 eV": 137, "0.75 eV": 74, "1 eV": 50, "1.25 eV": 38, "1.5 eV": 29, "2 eV": 23, "3 eV": 19, "5 eV": 16}, "plasmonic_quality_−ε1/ε2_at_633_nm": 0.26, "colour_CIELAB": {"L*": 80, "a*": 2, "b*": 4, "C*": 4}, "sunlight_absorbed_by_an_opaque_piece_percent": 33, "daylight_through_a_10_nm_film_percent": 20, "width_of_hyperbolic_range_eV": 0.0, "absorption_of_a_small_sphere_in_water_um2_per_um3": {"400 to 700 nm": 13, "700 to 1350 nm": 3.7}, "mean_interband_ε2_from_800_to_2500_nm": 58}, "structure": {"cell": {"a": 6.688, "b": 9.252, "c": 9.319}, "sites": [["Nb", "2a", 0, 0, 0], ["Nb", "2b", 0.5, 0, 0], ["Nb", "4e", 0.25, 0.25, 0], ["Nb", "4f", 0.25, 0.25, 0.5], ["Nb", "8n", 0, 0.246, 0.253], ["Nb", "8o", 0.2628, 0, 0.2495], ["W", "2c", 0.5, 0, 0.5], ["Sb", "2d", 0, 0, 0.5]], "relaxed_in": "r²SCAN", "starting_structure": "a calculated one from the Alexandria database"}, "ground_state": {"method": "r²SCAN", "program": "dft", "energy_above_hull_meV_per_atom": 46, "magnetic_order": "none"}, "notes_on_the_results": {"notes": ["The free electrons' plasma energy is 4.79 eV (5.8 along a, 4.6 along b and 3.7 along c). The plasmon is given for light polarised along a, where the crystal conducts best. That polarisation's ε₁ first rises through zero at 3.63 eV, but with an ε₂ of 17 that is too damped to count as a plasmon. The lowest zero that is sharp, or has little loss, is the plasmon at 21.35 eV.", "Up to 8 eV, the mean ε₂ of the transitions between bands has a local peak of 21 at 4.5 eV. For light polarised along a, the ε₂ of the transitions between bands is already over 1 at 0.3 eV, the lowest energy that is looked at, so no onset is given. A clear window, in which it stays under 1 just above the plasmon, is looked for only where the plasmon lies under 5 eV.", "The absorption of a small sphere of it in water has no strong, clear peak between 0.5 and 5 eV, but rises to 30 μm² per μm³ by 5 eV. The sphere's plasmon needs ε₁ near −3.5 and a small ε₂.", "From 2.60 eV to 2.96 eV, ε₁ is negative for one polarisation and positive for another, and that is the widest of several such stretches. But to count as hyperbolic it has to be larger in size than ε₂ in both, and no such range is 0.05 eV wide. Within that stretch it comes nearest at 2.88 eV, where ε is −1.1 + 20i along a, −0.37 + 19i along b and 0.24 + 19i along c."]}, "run_times": {"this_property": ["r²SCAN single point with independent-particle optics (16 atoms, 240 k-points, 120-point k-mesh for the optics, 269 bands, k·p interpolation between the k-points): 2.4 min on 16 vCPUs (Intel Xeon)."]}}